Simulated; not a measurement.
{"formula": "Sc2Si2O7", "space_group": "C2/m", "property": "thermal expansion", "method": {"name": "the quasi-harmonic approximation to first order (Grüneisen's relation), by finite displacements in r²SCAN", "program": "The DFT code for the forces and stresses, with our own scripts for the phonons and their sums", "known_error": "In our test of r²SCAN on 31 insulators without moments, mostly simple and all bonded in three dimensions, the mean coefficient near 300 K was typically 9% from the measured one, and nine in ten were within 20%, while the seven whose axes were compared, all uniaxial, were typically 1 × 10⁻⁶/K off along an axis and 4 at worst, which a crystal that expands more may exceed."}, "notes": ["The phonons are frozen waves at 8 special wavevectors, in supercells of up to 44 atoms, with the crystal pulled and pushed by up to 0.8%.", "The modes and the stiffness are kept as at 0 K, so above 300 K a real crystal's coefficient usually rises further than these do.", "The full quasi-harmonic approximation, which lets the crystal soften as it swells and here, as a simplification, takes each frequency as a straight line in the strain, tends to overshoot in insulators.", "The listed modes are at the volume of 0 K, and their Grüneisen parameters are for pressure from all sides. A single mode's is less sure than a group's, above all at a low frequency.", "Left out are defects, melting and other changes of phase, and any anharmonicity beyond the modes' shift with strain.", "A mean coefficient is over the directions, and at one temperature unless a range is named. The bulk moduli are Reuss's bound. Those at 0 and 300 K are the static lattice's at those temperatures' volumes, so they have only the softening that comes from swelling. The modes are grouped by frequency, and their Grüneisen parameters are weighted by heat capacity. Those, the thermal pressures and any compliances are at the volume of 0 K with zero-point motion, and the mean coefficient is the thermal pressure over three times the modulus there.", "Wavevectors q are in the reciprocal axes of the conventional cell.", "The remaining notes are on the crystal's structure and ground state.", "The gap in r²SCAN is typically 20 to 30% too narrow, by our tests."], "caution": "Some of these results are doubtful; see the notes after them.", "values": {"mean_linear_expansion_at_300_K_1e-6_per_K": 2.7, "expansion_by_axis_at_300_K_1e-6_per_K": {"a": 3.3, "b": 3.9, "c": 1.4}, "principal_expansions_at_300_K_1e-6_per_K": [0.8, 3.5, 3.9], "mean_linear_expansion_by_temperature_1e-6_per_K": {"100 K": null, "200 K": 1.6, "300 K": 2.7, "400 K": 3.4, "500 K": 3.9, "700 K": 4.4, "1000 K": 4.7, "1300 K": 4.8}, "mean_linear_expansion_from_300_to_1000_K_1e-6_per_K": 4.1, "fully_quasi_harmonic_expansion_at_300_K_1e-6_per_K": 2.8, "mean_gruneisen_parameter_at_300_K": 0.58, "mean_frequency_by_third_of_the_modes_cm-1": {"lowest": 197, "middle": 408, "highest": 819}, "gruneisen_parameter_by_third_of_the_modes": {"lowest": 0.0, "middle": 1.1, "highest": 0.9}, "part_of_mean_expansion_by_third_of_the_modes_1e-6_per_K": {"lowest": 0.0, "middle": 2.0, "highest": 0.7}, "thermal_pressure_at_300_K_MPa_per_K": 1.4, "zero_point_swelling_percent_of_volume": 0.66, "volume_at_300_K_Å3_per_atom": 11.59, "density_at_300_K_g_per_cm3": 3.36, "static_bulk_modulus_GPa": 171, "bulk_modulus_at_0_K_GPa": 168, "bulk_modulus_at_300_K_GPa": 167, "heat_capacity_at_constant_pressure_at_300_K_J_per_K_mol_atoms": 16.6, "specific_heat_at_300_K_J_per_g_K": 0.709, "calculated_wavevectors": [{"at": "q = (1/4, 1/4, 0)", "percent_of_zone": 12.5, "modes_as_cm-1_and_gruneisen_parameter": [[67, -1.2], [85, 0.6], [131, 0.3], [152, 0.5], [166, -1.9], [194, 0.55], [203, -0.83], [239, 0.76], [243, 0.89], [270, 0.28], [281, 0.57], [312, 0.35], [344, 1.03], [363, 1.62], [382, 1.38], [388, 2.21], [410, 0.63], [426, 1.44], [436, 1.33], [476, 0.88], [494, 0.38], [497, 0.45], [529, 0.76], [575, 1.21], [618, 1.22], [674, 0.56], [844, 1.07], [881, 1.21], [922, 1.13], [927, 0.99], [937, 1.07], [963, 1.03], [1190, 0.77]]}, {"at": "q = (1/4, 3/4, 0)", "percent_of_zone": 12.5, "modes_as_cm-1_and_gruneisen_parameter": [[125, -1.2], [141, -0.5], [156, 0.6], [171, -0.91], [183, 0.07], [201, 1.33], [210, 0.98], [219, 0.38], [248, 0.17], [277, 0.77], [295, 0.73], [316, 1.02], [339, 1.05], [356, 1.22], [375, 1.83], [389, 1.34], [421, 0.36], [433, 1.76], [444, 1.45], [459, 1.09], [481, 0.2], [489, 0.33], [509, 0.87], [544, 0.99], [599, 1.16], [691, 0.67], [852, 1.14], [872, 1.18], [908, 1.15], [926, 0.89], [947, 1.18], [991, 0.96], [1173, 0.77]]}, {"at": "q = (1/4, 1/4, 1/4)", "percent_of_zone": 12.5, "modes_as_cm-1_and_gruneisen_parameter": [[102, -0.2], [109, -1.5], [149, 0.0], [165, -1.3], [189, -1.06], [206, 1.08], [217, 0.81], [226, 1.62], [246, 0.96], [286, 0.48], [296, 1.19], [318, 0.31], [334, 0.82], [349, 1.18], [366, 1.51], [389, 1.2], [406, 0.89], [418, 1.84], [435, 1.78], [471, 0.96], [486, 0.6], [511, 0.31], [522, 0.71], [544, 0.87], [593, 1.21], [678, 0.54], [845, 1.09], [880, 1.16], [906, 1.26], [915, 1.03], [938, 0.95], [1033, 1.0], [1164, 0.78]]}, {"at": "q = (1/4, 1/4, −1/4)", "percent_of_zone": 12.5, "modes_as_cm-1_and_gruneisen_parameter": [[94, -0.1], [103, -1.7], [126, -1.5], [171, -0.79], [181, 0.48], [184, 0.29], [211, -0.03], [227, 0.56], [255, 0.09], [262, 1.24], [278, 0.7], [320, 0.95], [339, 0.64], [349, 1.26], [375, 2.07], [380, 1.31], [406, 0.95], [427, 1.63], [449, 1.8], [482, 0.87], [489, 0.76], [519, 0.61], [532, 0.52], [559, 1.01], [577, 0.96], [672, 0.54], [848, 1.15], [880, 1.17], [900, 1.05], [928, 1.04], [935, 1.12], [980, 1.03], [1189, 0.74]]}, {"at": "q = (1/4, 3/4, −1/4)", "percent_of_zone": 12.5, "modes_as_cm-1_and_gruneisen_parameter": [[99, -2.5], [144, -0.9], [165, 0.1], [181, 1.5], [197, 0.57], [206, 0.18], [210, -0.26], [221, 1.06], [253, 0.19], [279, 0.64], [287, 0.46], [307, 0.97], [333, 0.56], [349, 1.56], [369, 1.33], [387, 1.5], [403, 1.17], [430, 1.24], [442, 1.71], [453, 1.37], [473, 0.48], [505, 0.89], [533, 0.28], [556, 1.04], [590, 1.04], [683, 0.54], [839, 1.12], [874, 1.12], [896, 1.24], [933, 0.94], [958, 1.11], [989, 1.0], [1168, 0.77]]}, {"at": "q = (1/4, 3/4, 1/4)", "percent_of_zone": 12.5, "modes_as_cm-1_and_gruneisen_parameter": [[123, -1.2], [130, -1.8], [144, -0.5], [169, -0.9], [177, 0.63], [194, 0.57], [205, 1.43], [217, -0.56], [241, 0.24], [257, 0.19], [295, 1.33], [311, 0.87], [335, 0.83], [342, 0.73], [361, 2.63], [400, 1.04], [404, 1.41], [421, 1.53], [445, 1.61], [468, 1.24], [494, 0.73], [515, 0.66], [523, 0.66], [541, 0.54], [583, 1.02], [694, 0.65], [856, 1.08], [880, 1.07], [896, 1.24], [915, 1.07], [938, 1.01], [988, 1.02], [1170, 0.77]]}, {"at": "q = (1/4, 1/4, −1/2)", "percent_of_zone": 12.5, "modes_as_cm-1_and_gruneisen_parameter": [[106, -2.8], [125, -3.1], [161, 0.1], [180, -0.49], [182, 0.39], [204, 0.78], [215, 1.64], [251, 1.17], [261, 0.79], [268, 0.4], [299, 0.71], [313, 0.17], [325, 0.56], [338, 1.31], [361, 1.96], [368, 1.65], [404, 0.87], [428, 1.92], [444, 1.71], [461, 0.96], [495, 0.87], [525, 0.26], [527, 0.74], [553, 0.74], [557, 1.07], [677, 0.52], [852, 1.13], [882, 1.1], [894, 1.16], [914, 1.15], [934, 0.97], [1026, 1.02], [1169, 0.76]]}, {"at": "q = (1/4, 3/4, −1/2)", "percent_of_zone": 12.5, "modes_as_cm-1_and_gruneisen_parameter": [[106, -1.5], [135, -1.9], [157, -0.8], [170, 0.4], [187, 0.63], [199, -0.45], [213, 0.92], [218, 0.69], [231, -0.44], [257, 0.23], [279, 0.85], [322, 0.85], [329, 0.25], [335, 1.37], [360, 2.42], [384, 1.29], [413, 1.39], [424, 1.94], [441, 1.19], [447, 1.76], [494, 0.68], [523, 0.81], [546, 1.0], [553, 0.47], [569, 0.71], [685, 0.53], [838, 1.09], [878, 1.08], [896, 1.21], [930, 1.14], [941, 0.95], [986, 1.04], [1165, 0.77]]}]}, "measured": ["Measured: density 3.3 g/cm³ (thortveitite).", "Measured: density 3.39 g/cm³.", "Measured: linear thermal expansion coefficient 5.4 10⁻⁶/K (polycrystal, 295 to 1523 K, dilatometry up to 1250 °C).", "Measured: linear thermal expansion coefficient 5.37 10⁻⁶/K (ceramic, 298 to 1723 K).", "Measured: volume 11.47 Å³/atom (diffraction)."], "structure": {"cell": {"a": 6.514, "b": 8.5, "c": 4.688, "beta": 102.81}, "sites": [["Sc", "4g", 0, 0.3097, 0], ["Si", "4i", 0.2239, 0, 0.408], ["O", "2c", 0, 0, 0.5], ["O", "4i", 0.3939, 0, 0.7204], ["O", "8j", 0.2359, 0.1575, 0.2131]], "relaxed_in": "r²SCAN", "starting_structure": "a measured one from the Crystallography Open Database"}, "ground_state": {"method": "r²SCAN", "program": "dft", "energy_above_hull_meV_per_atom": 0, "magnetic_order": "none"}, "notes_on_the_results": {"notes": ["As a check, a set that samples the zone more coarsely (4 special wavevectors, in supercells of up to 44 atoms) gives a mean coefficient of 2.7 × 10⁻⁶/K and a mean Grüneisen parameter of 0.58. In one direction the two sets' coefficients differ by up to 0.1 × 10⁻⁶/K. Both sets were chosen by the learned potential PET-MAD, which gives 2.0 × 10⁻⁶/K for the mean coefficient, on a structure that the potential relaxed and DFT didn't.", "At 100 K these wavevectors give a mean coefficient of 0.1 × 10⁻⁶/K, which may be far off and isn't counted as a result, since they stand poorly for the lowest modes.", "In the coarser set of wavevectors, the Grüneisen parameters of the groups of modes differ by up to 0.01, and their mean frequencies by up to 1%.", "Modes with a negative Grüneisen parameter, which stiffen as the crystal swells, take 0.9 × 10⁻⁶/K from the mean coefficient, which is 25% of what the rest adds. In the coarser set that share is 24%. They lie at 135 cm⁻¹ on average, with 68% of their kinetic energy on O.", "In so low a symmetry the expansion's principal directions needn't be the cell's axes. That of the lowest coefficient lies at 76° to a, 90° to b and 27° to c, and that of the highest at 90° to a, 0° to b and 90° to c. At the rate that holds at 300 K, β changes by +0.10° for each 1000 K.", "In DFT the crystal has no imaginary mode at the wavevectors that were calculated for these numbers, near the volume that zero-point motion gives it. It is stable throughout the zone in the learned potential PET-MAD, on a structure that the potential relaxed and DFT didn't. But in the learned potentials PET-OMAD and PET-OMat, which relax the structure in place of DFT, the crystal has imaginary modes of 42i and 37i cm⁻¹ at rest or under a slight strain. None of the distortions that DFT tried, frozen in with nothing relaxed, lowers its energy noticeably. If it has a very soft mode after all, so few wavevectors miss what that adds.", "A separate calculation of its harmonic spectrum, by frozen waves, found no imaginary mode at its own wavevectors."]}, "run_times": {"this_property": ["The learned potential PET-OMAD, relaxation, and quasi-harmonic phonons in supercells (11-atom unit cell): 1.9 min on 4 vCPUs (Intel Xeon).", "The learned potential PET-MAD, relaxation, and quasi-harmonic phonons in supercells (11-atom unit cell): 2.8 min on 4 vCPUs (Intel Xeon).", "The learned potential PET-OMat, relaxation, and quasi-harmonic phonons in supercells (11-atom unit cell): 1.9 min on 4 vCPUs (Intel Xeon).", "The learned potential PET-MAD, search for soft phonons and shears in small supercells, with nothing relaxed (11-atom unit cell, 6 irreducible q-points): 32 s on 4 vCPUs (Intel Xeon).", "The learned potential PET-OMat, search for soft phonons and shears in small supercells, with nothing relaxed (11-atom unit cell, 6 irreducible q-points): 20 s on 4 vCPUs (Intel Xeon).", "r²SCAN single point, 1096 runs: from 7 s (22 atoms, 144 k-points) to 50 s (44 atoms, 24 k-points) on 16 vCPUs, summing to 5.9 h.", "r²SCAN single point, 48 runs (11 atoms, 200 k-points): 7 to 18 s each on 4 vCPUs (AMD EPYC), summing to 9.7 min.", "Together these used 96 vCPU-hours."]}}